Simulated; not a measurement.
{"formula": "YZrZn3", "space_group": "Cmcm", "property": "relaxed structure and formation energy", "method": {"name": "r²SCAN", "program": "dft", "known_error": "On alloys and other crystals with few anions or none in our tests, it missed measured formation enthalpies by 0.05 eV per atom and volumes by 1.5% on average. Its competing phases and elements may have used any of our builds. Put on one zero, their energies agreed within 0.13 meV per atom in nine of ten, but about one magnetic run in fifty ended in another state."}, "notes": ["A learned potential took the relaxation's first steps, and DFT finished it. No distortion of lower symmetry was looked for, except any that an order of spins or orbitals brings, so the crystal may be unstable against one.", "The hull is built from a list of measured and predicted phases of these elements, in the same method. Most of those were relaxed by a learned potential and then loosely by DFT, which in a few left the potential's cell as it was.", "In our tests the cohesive energies of 22 transition metals missed by 0.4 eV per atom on average, and a compound carries its elements' errors in proportion.", "The states at the Fermi level are averaged over about 0.1 eV.", "A label such as Zn1 counts that element's sites, in the structure's order.", "The formation energy is relative to hcp Y (ferromagnetic in r²SCAN, unlike the real metal; the moments lower that metal by about 40 meV per Y atom), ω-Zr (lower in r²SCAN than its usual form) and hcp Zn.", "Our list of phases has no other structure of this formula, so none was compared."], "values": {"formation_energy_eV_per_atom": -0.352, "energy_above_hull_meV_per_atom": 49, "cohesive_energy_eV_per_atom": 3.2, "band_gap_eV": 0.0, "states_at_fermi_level_per_eV_per_atom": 0.77, "unenhanced_sommerfeld_coefficient_mJ_per_K2_per_mol_of_atoms": 1.8, "density_g_per_cm3": 6.43, "volume_Å3_per_atom": 19.43, "magnetic_order": "none", "dimensions_of_bonding": 3, "is_polar": false, "nearest_neighbours_Å": {"Zn–Zn": 2.49, "Zr–Zn": 2.86, "Y–Zn": 3.03}, "neighbours": {"Y": "12 Zn at 3.03 to 3.17 Å and 2 Y at 3.46 Å", "Zr": "7 Zn (1 at 2.86, 4 at 2.92 and 2 at 2.93 Å) and 6 Zr (4 at 3.35 and 2 at 3.46 Å)", "Zn1": "3 Zn (2 at 2.57 and 1 at 2.59 Å), 2 Zr at 2.93 Å and 4 Y at 3.03 Å", "Zn2": "3 Zn (2 at 2.49 and 1 at 2.59 Å) and 6 Y (4 at 3.07 and 2 at 3.12 Å)", "Zn3": "2 Zn at 2.57 Å (114° apart), 5 Zr (1 at 2.86 and 4 at 2.92 Å) and 2 Y at 3.17 Å"}, "lowest_mixture_of_other_formulas": [{"formula": "YZn2", "space_group": "Imma", "share_of_atoms": 0.6, "formation_energy_eV_per_atom": -0.453, "structure_is_by_analogy": true}, {"formula": "ZrZn", "space_group": "Pm-3m", "share_of_atoms": 0.4, "formation_energy_eV_per_atom": -0.322, "structure_is_from": "the Materials Project"}], "energy_above_that_mixture_meV_per_atom": 49}, "structure": {"cell": {"a": 3.461, "b": 26.13, "c": 4.296}, "sites": [["Y", "4c", 0, 0.0753, 0.25], ["Zr", "4c", 0, 0.7862, 0.25], ["Zn", "4c", 0, 0.3769, 0.25], ["Zn", "4c", 0, 0.476, 0.25], ["Zn", "4c", 0, 0.677, 0.25]], "relaxed_in": "r²SCAN", "before_relaxation": {"source": "a calculated one from the Alexandria database", "space_group": "Cmcm", "cell": {"a": 3.458, "b": 26.441, "c": 4.336}, "sites": [["Y", "4c", 0, 0.0754, 0.25], ["Zr", "4c", 0, 0.7851, 0.25], ["Zn", "4c", 0, 0.3766, 0.25], ["Zn", "4c", 0, 0.4758, 0.25], ["Zn", "4c", 0, 0.6772, 0.25]]}}, "notes_on_the_results": {"notes": ["No lower state came from starting with parallel or opposed spins."]}, "run_times": {"relaxation_and_ground_state": ["The learned potential PET-MAD, first guess at the structure, which DFT may not use (10 atoms): 11 s on 4 vCPUs (AMD EPYC).", "r²SCAN single point, 8 runs (10 atoms): from 11 s (160 k-points, light settings) to 27 s (160 k-points, spin-polarised, light settings) on 4 vCPUs (AMD EPYC), summing to 2.9 min.", "r²SCAN single point, 4 runs (20 atoms, spin-polarised, light settings): from 18 s (80 k-points) to 43 s (120 k-points) on 16 vCPUs (AMD EPYC), summing to 1.8 min.", "r²SCAN relaxation (10 atoms, 336 k-points, 5 steps): 10 s on 16 vCPUs (AMD EPYC).", "r²SCAN single point with band energies (10 atoms, 405 k-points, bands at 239 k-points): 10 s on 16 vCPUs (AMD EPYC).", "Together these used 46 vCPU-minutes."]}}